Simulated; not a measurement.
{"formula": "C5H3CdN5O2", "space_group": "P2_1/c", "property": "relaxed structure and formation energy", "method": {"name": "r²SCAN+rVV10", "program": "dft", "known_error": "On molecular and organic crystals with hydrogen in our tests, none with a Hubbard U, it put 14 formation energies 0.1 eV per atom below their measured enthalpies, and made volumes 5% too small, on average. Its competing phases and elements may have used any of our builds. Put on one zero, their energies agreed within 0.13 meV per atom in nine of ten, but about one magnetic run in fifty ended in another state."}, "notes": ["The hull is built from a list of measured and predicted phases of these elements, in the same method. Most of those were relaxed by a learned potential and then loosely by DFT, which in a few left the potential's cell as it was.", "An organic compound can lie far above the hull and still keep, since its bonds change only over high barriers.", "The groups are judged by their atoms' distances, and leave out bonds to metals.", "A label such as C1 counts that element's sites, in the structure's order.", "The formation energy is relative to hcp Cd, graphite, O₂ molecules, N₂ molecules and H₂ molecules.", "Our list of phases has no other structure of this formula, so none was compared.", "r²SCAN makes azides too stable beside N₂. In our tests without dispersion, 11 metal azides all came out below their measured formation enthalpies (Gray and Waddington, 1956, Proc. R. Soc. Lond. A 235, 106), by 0.5 to 1.1 eV for each N₃ group. So an azide can seem stable though the real one would release energy by giving off N₂.", "The gap in r²SCAN+rVV10 is typically 20 to 30% too narrow, by our tests."], "values": {"formation_energy_eV_per_atom": -0.155, "energy_above_hull_meV_per_atom": 284, "cohesive_energy_eV_per_atom": 4.94, "band_gap_eV": 2.54, "gap_is_direct": false, "least_direct_gap_eV": 2.57, "density_g_per_cm3": 2.5, "volume_Å3_per_atom": 11.5, "magnetic_order": "none", "covalent_groups_of_non_metals_per_formula_unit": {"C5H3N2O2": 1, "N3": 1}, "dimensions_of_bonding": 2, "is_polar": false, "nearest_neighbours_Å": {"C–H": 1.08, "N–N": 1.15, "C–O": 1.25, "C–N": 1.33, "Cd–N": 2.24}, "neighbours": {"Cd": "3 N (1 at 2.24, 1 at 2.33 and 1 at 2.35 Å) and 3 O (1 at 2.26, 1 at 2.33 and 1 at 2.42 Å) [CdN₃O₃ octahedron, angles 71 to 107°; 2 more N at 2.99 to 3.07 Å]", "C1": "2 O at 1.25 and 1.27 Å (125° apart) and 1 C at 1.50 Å", "C2": "1 N at 1.33 Å and 2 C at 1.39 and 1.50 Å", "C3, C4 and C5": "1 H at 1.08 to 1.09 Å, 1 N at 1.33 to 1.34 Å and 1 C at 1.39 Å (N–C–C 120 to 122°)", "O1": "1 C at 1.27 Å and 2 Cd at 2.33 and 2.42 Å", "O2": "1 C at 1.25 Å and 1 Cd at 2.26 Å (C–O–Cd 122°)", "N1": "1 N at 1.20 Å and 2 Cd at 2.24 and 2.33 Å", "N2": "2 N at 1.15 and 1.20 Å (179° apart)", "N3": "2 C at 1.33 Å (118° apart) and 1 Cd at 2.35 Å", "N4": "1 N at 1.15 Å", "N5": "2 C at 1.33 and 1.34 Å (117° apart)", "H1, H2 and H3": "1 C at 1.08 to 1.09 Å"}, "shortest_distances_of_other_pairs_Å": {"Cd–Cd": 3.65}, "lowest_mixture_of_other_formulas": [{"formula": "C3H6N6", "space_group": "P2_1/c", "share_of_atoms": 0.469, "formation_energy_eV_per_atom": -0.23}, {"formula": "CdCO3", "space_group": "R-3c", "share_of_atoms": 0.208, "formation_energy_eV_per_atom": -1.547, "structure_is_from": "the Materials Project"}, {"formula": "C", "share_of_atoms": 0.156}, {"formula": "N2", "space_group": "P4_2/mnm", "share_of_atoms": 0.083, "formation_energy_eV_per_atom": -0.047, "structure_is_from": "the Materials Project"}, {"formula": "CdCN2", "space_group": "R-3m", "share_of_atoms": 0.083, "formation_energy_eV_per_atom": -0.051, "structure_is_from": "the Materials Project"}], "energy_above_that_mixture_meV_per_atom": 284}, "measured": ["Measured at an unlisted temperature: a = 11.857 Å, b = 9.839 Å, c = 6.625 Å and β = 100.33° (Li et al., Acta Crystallographica E, 2009; COD 2221640). The relaxed volume is 3.2% smaller. In the measured cell, the relaxed fractional coordinates put every atom but H within 0.22 Å of its measured place, and every H within 0.35 Å. A measured place of H is often rough, above all where it was found with X-rays, which hardly see H and put it too near the atom that it is bonded to.", "Measured: volume 11.88 Å³/atom (293 K, diffraction)."], "structure": {"cell": {"a": 11.519, "b": 10.016, "c": 6.467, "beta": 99.39}, "sites": [["Cd", "4e", 0.0823, 0.1348, 0.1465], ["C", "4e", 0.1104, 0.6676, 0.7584], ["C", "4e", 0.235, 0.6237, 0.7553], ["C", "4e", 0.3302, 0.7091, 0.815], ["C", "4e", 0.3612, 0.0408, 0.1885], ["C", "4e", 0.4555, 0.5448, 0.7515], ["O", "4e", 0.0279, 0.5855, 0.6955], ["O", "4e", 0.097, 0.7166, 0.322], ["N", "4e", 0.1589, 0.194, 0.4897], ["N", "4e", 0.2079, 0.1083, 0.6017], ["N", "4e", 0.2514, 0, 0.19], ["N", "4e", 0.2556, 0.0256, 0.7053], ["N", "4e", 0.4406, 0.6699, 0.8135], ["H", "4e", 0.3149, 0.6891, 0.3602], ["H", "4e", 0.3744, 0.1419, 0.1368], ["H", "4e", 0.4547, 0.0118, 0.7481]], "relaxed_in": "r²SCAN+rVV10", "before_relaxation": {"source": "a measured one from the Crystallography Open Database", "space_group": "P2_1/c", "cell": {"a": 11.857, "b": 9.839, "c": 6.625, "beta": 100.33}, "sites": [["Cd", "4e", 0.0774, 0.1396, 0.1581], ["C", "4e", 0.1087, 0.665, 0.752], ["C", "4e", 0.2306, 0.6193, 0.7483], ["C", "4e", 0.3231, 0.7052, 0.8018], ["C", "4e", 0.3507, 0.0491, 0.1894], ["C", "4e", 0.4429, 0.5372, 0.745], ["O", "4e", 0.0282, 0.5816, 0.6855], ["O", "4e", 0.0957, 0.7177, 0.3165], ["N", "4e", 0.1445, 0.1927, 0.4941], ["N", "4e", 0.2063, 0.1135, 0.5994], ["N", "4e", 0.2442, 0.009, 0.19], ["N", "4e", 0.2673, 0.0399, 0.6965], ["N", "4e", 0.4311, 0.6646, 0.8016], ["H", "4e", 0.3102, 0.7058, 0.3391], ["H", "4e", 0.3638, 0.1377, 0.1506], ["H", "4e", 0.4838, 0.0044, 0.7575]]}}, "notes_on_the_results": {"notes": ["DFT reaches this structure both by itself and after a learned potential has taken the relaxation's first steps. No distortion of lower symmetry was looked for, except any that an order of spins or orbitals brings, so the crystal may be unstable against one.", "Through its 3 O and 3 N, Cd shares an edge with 1 Cd, and corners with 2 Cd (Cd–N–Cd 121°). That count leaves out C.", "The strongest bonds, judged by their lengths, form layers, and the shortest contact between those is N–H at 2.27 Å. Between atoms other than H it is C–N at 3.30 Å.", "No moments survive from a start with parallel spins.", "The band gap is indirect, from Γ to a point near k = (0.22, 0, 0.22). At their nearest, the two edges' k-points lie 0.27 Å⁻¹ apart. The least direct gap lies at a point near k = (0.15, 0, 0.1). Here k is in the reciprocal axes of the conventional cell."]}, "run_times": {"relaxation_and_ground_state": ["The learned potential PET-MAD, first guess at the structure, which DFT may not use (64 atoms): 20 s on 4 vCPUs (Intel Xeon).", "r²SCAN+rVV10 single point, 2 runs (64 atoms, 16 k-points, spin-polarised): 18 s each on 16 vCPUs (AMD EPYC).", "r²SCAN+rVV10 relaxation, 4 runs (64 atoms): from 28 s (12 k-points, 8 steps) to 68 s (16 k-points, 16 steps) on 16 vCPUs (AMD EPYC), summing to 2.6 min.", "r²SCAN+rVV10 single point with band energies, 3 runs (64 atoms, 16 k-points): from 18 s (bands at 17 k-points) to 36 s (bands at 50 k-points) on 16 vCPUs (AMD EPYC), summing to 72 s.", "Together these used 71 vCPU-minutes."]}}